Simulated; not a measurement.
{"formula": "CsLaZn2Br8", "space_group": "R-3", "property": "orbital make-up of the electronic states", "method": {"name": "r²SCAN+rVV10, with Löwdin's projections of the states", "program": "our DFT code", "known_error": "In our tests on 61 crystals, our DFT code and VASP agreed within 0.05 eV on a centre and 1 point on a share nine times in ten, but another choice of orbitals often changes a share by 10 to 60% of itself, and typically moves a centre by 0.1 eV, or by 0.3 for an early metal's d and 0.7 for a metal's p."}, "notes": ["Our DFT code projects the states on free atoms' orbitals, made orthogonal by Löwdin's method, and our own script averages over energy, so counts and shares are approximate.", "A shell's centre is the mean energy of the middle 80% of its filled states, over all its element's atoms, and its marks are the means around their 10% and 90% points. Its count includes its share of the bonds, so a formally empty shell has one too.", "In our tests against measurement (in arXiv:1505.05245 and arXiv:2007.11150), r²SCAN put the d states of Zn and Cd 1.6 to 3.2 eV too high.", "Energies are from the valence-band top, and states are counted down to −12 eV, or −17 for Cs 5p, La 5d, Zn 3d and Br 4p. A shell may have gaps between its marks, so its centre is a mean and needn't be a level. Weight in a distant band can pull a mark far out, and the centre too.", "The shares of the highest filled and the lowest empty state are means over any states that are degenerate with them. Those within 0.3 eV can differ, since a flatter band nearby can outweigh that state.", "The rest of the states lies in shells that aren't named, such as most elements' outer s, or in no orbital, as between the atoms. Most metals' empty p shells aren't projected on, so their neighbours' counts and shares take in part of that weight.", "The empty d shell of Cs isn't projected on, so the other atoms' shares take in part of that weight.", "The d shell of La is wide enough to take in part of the neighbours' states, so its weight in the filled states can be too high.", "The f shell of La is empty in the free atom, so its count is mixed in from other states, and its weight in the filled states depends much on the projection.", "r²SCAN puts the empty f levels of La too low, so their share of the lowest empty states can be too high.", "These states are calculated without spin–orbit coupling, which would split Br 4p and Cs 5p.", "The remaining notes are on the crystal's structure and ground state.", "The gap of a halide in r²SCAN+rVV10 is typically 25 to 35% too narrow, by our tests."], "values": {"filled_shells": {"Cs 5p": {"electrons_per_atom": 6.0, "centre_eV": -6.7, "lower_mark_eV": -6.8, "upper_mark_eV": -6.6}, "La 5d": {"electrons_per_atom": 1.5, "centre_eV": null, "lower_mark_eV": null, "upper_mark_eV": -1.3}, "La 4f": {"electrons_per_atom": 0.2, "centre_eV": -1.47, "lower_mark_eV": -2.6, "upper_mark_eV": -0.8}, "Zn 3d": {"electrons_per_atom": 10.0, "centre_eV": -5.75, "lower_mark_eV": -5.8, "upper_mark_eV": -5.2}, "Br 4p": {"electrons_per_atom": 5.5, "centre_eV": -1.69, "lower_mark_eV": -3.5, "upper_mark_eV": -0.5}}, "shares_within_0.3_eV_of_the_valence_band_top_percent": {"Br 4p": 97, "Zn 3d": 1, "the rest": 1}, "shares_within_0.3_eV_of_the_conduction_band_bottom_percent": {"La 4f": 95, "La 5d": 2, "Br 4p": 2, "the rest": 2}, "shares_of_the_highest_filled_state_percent": {"Br 4p": 98, "Zn 3d": 1, "the rest": 1}, "shares_of_the_lowest_empty_state_percent": {"La 4f": 96, "Br 4p": 1, "the rest": 3}}, "structure": {"cell": {"a": 6.827, "c": 29.457}, "sites": [["Cs", "3a", 0, 0, 0], ["La", "3b", 0, 0, 0.5], ["Zn", "6c", 0, 0, 0.2555], ["Br", "6c", 0, 0, 0.3342], ["Br", "18f", 0.0098, 0.3571, 0.5579]], "relaxed_in": "r²SCAN+rVV10", "starting_structure": "a calculated one from the Alexandria database"}, "ground_state": {"method": "r²SCAN+rVV10", "program": "our DFT code", "energy_above_hull_meV_per_atom": 49, "magnetic_order": "none"}, "notes_on_the_results": {"notes": ["Part of La 5d lies far down, among the s bands, which pull its lower mark down to −14.0 eV, and can pull its centre too, which comes out at −3.61 eV, so neither is given as a value.", "The highest energy at which Cs 5p holds most of the states is −6.60 eV, and the next band begins 0.70 eV above that."]}, "run_times": {"this_property": ["Our DFT code, r²SCAN+rVV10 single point with density of states (12 atoms, 5×5×5 k-mesh, 10×10×10 k-mesh for the density of states): 57 s on 16 vCPUs (Intel Xeon)."]}}